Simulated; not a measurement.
{"formula": "TaNb2Fe", "space_group": "I4/mmm", "property": "plasma frequency and Fermi velocity", "method": {"name": "r²SCAN", "program": "The DFT code and BoltzTraP2 26.3.1", "known_error": "In our tests on 28 metals, its plasma frequencies missed the measured ones by 13% in the median and were mostly too high, most of all in the magnets Fe and FeSn, at 1.7 and 2.6 times the measured."}, "notes": ["BoltzTraP2 interpolated the bands from 1276 irreducible k-points. The sums over the Fermi surface are at 300 K, without spin–orbit coupling. The plasma frequency is Drude's, unscreened. All electrons are taken to have one mean free path λ, which isn't calculated. Correlations that make electrons heavier are left out.", "These are the figures of the magnetic order that is given, and can change much with that order.", "The remaining notes are on the crystal's structure and ground state.", "r²SCAN puts the magnetic metals Cr, Fe and Co too low in energy beside many of their compounds, so one that has been made can seem unstable, most of all where that element is among its competing phases.", "r²SCAN can give a metal moments that are too large, or that the real one lacks, and can choose the wrong order."], "values": {"plasma_frequency_eV": 4.96, "rms_fermi_velocity_1e5_m_per_s": 4.65, "resistivity_times_mean_free_path_1e-16_ohm_m2": 10.2, "lowest_plasma_frequency_eV": 3.64, "highest_plasma_frequency_eV": 5.5, "resistivity_times_mean_free_path_along_best_axis_1e-16_ohm_m2": 8.34, "resistivity_times_mean_free_path_along_worst_axis_1e-16_ohm_m2": 18.1}, "structure": {"cell": {"a": 4.529, "c": 12.754}, "sites": [["Ta", "4e", 0, 0, 0.1319], ["Nb", "4c", 0, 0.5, 0], ["Nb", "4e", 0, 0, 0.3683], ["Fe", "4d", 0, 0.5, 0.25]], "relaxed_in": "r²SCAN", "starting_structure": "a calculated one from the Alexandria database"}, "ground_state": {"method": "r²SCAN", "program": "dft", "energy_above_hull_meV_per_atom": 77, "magnetic_order": "antiferromagnetic"}, "notes_on_the_results": {"notes": ["The plasma frequency is 5.50 eV in the ab plane and 3.64 along c, with a root mean square of 4.96. On their own k-mesh, these sums have 0.71 states per eV and atom at the Fermi level.", "The resistivity times λ is 8.34 × 10⁻¹⁶ Ω m² in the ab plane and 18.1 along c, with a harmonic mean of 10.2."]}, "run_times": {"this_property": ["r²SCAN single point with band energies, 13 runs (16 atoms, 392 k-points, spin-polarised): from 42 s (bands at 93 k-points) to 2.2 min (bands at 319 k-points) on 16 vCPUs (AMD EPYC), summing to 17 min.", "BoltzTraP2, band interpolation and Boltzmann transport, 5 runs (16 atoms, 28 bands): from 9 s (93 irreducible k-points) to 22 s (1,276 irreducible k-points) on 4 vCPUs (Intel Xeon), summing to 70 s.", "Together these used 4.7 vCPU-hours."]}}